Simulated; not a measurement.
{"formula": "PdCrO2", "space_group": "R-3m", "property": "the elastic constants, and the bulk, shear and Young's moduli", "method": {"name": "small strains, starting from the crystal as relaxed in r²SCAN+D4", "program": "our DFT code", "run_in": "r²SCAN+D4", "as_run": ["Our DFT code strained the relaxed crystal, in r²SCAN+D4."], "in_general": "The cell is strained slightly along each independent direction, its atoms are relaxed, and the elastic constants are read from the stresses, in the ground state's own method and magnetic order. The moduli are Hill's means for a dense polycrystal at 0 K. They say how a perfect crystal gives at first, and nothing of when it yields or breaks. Our DFT code, VASP or ABINIT gives the forces and stresses, and our own scripts fit the constants to them. Outside our DFT code they also relax the atoms, and they correct VASP's stress for its cutoff.", "caveats": ["The ground state's runs didn't search the filling of the open d or f shell, so a state of lower energy, perhaps with a gap, may have been missed."]}, "notes": ["Our DFT code strained the relaxed crystal, in r²SCAN+D4."], "caution": "Some of these results are doubtful; see the notes after them.", "structure": {"cell": {"a": 2.978, "c": 18.023}, "sites": [["Pd", "3a", 0, 0, 0], ["Cr", "3b", 0, 0, 0.5], ["O", "6c", 0, 0, 0.1119]], "relaxed_in": "r²SCAN+D4", "starting_structure": "a calculated one from the Materials Project"}, "values": {"bulk_modulus_in_GPa": null, "shear_modulus_in_GPa": null, "Young's_modulus_in_GPa": null}, "notes_on_the_results": {"notes": ["Stiffness: no reliable result. By the program dftd4, D4's coefficients change steeply with the strain, as they do at a step in that term, so the stresses give no reliable elastic constants.", "A linear fit to the stresses all the same gives, in GPa, C₁₁ = 238, C₁₂ = 86.7, C₁₃ = 198, C₃₃ = 561, C₄₄ = 45.9, C₁₄ = −4.4 (atoms relaxed under strains of about 2%, x along a and y in the plane of a and b, averaged over magnetic domains). Hill's mean of those gives a bulk modulus of 190 GPa and a shear modulus of 65.3 GPa. These numbers may be far off, and don't count as results."]}, "run_times": {"this_calculation": ["Our DFT code, r²SCAN+D4 relaxation in a fixed cell for the elastic constants, 9 runs (16 atoms, 900 k-points, spin-polarised): from 74 s (3 steps) to 5.3 min (5 steps) on 16 vCPUs, summing to 27 min.", "dftd4, D4 dispersion coefficients under strain (16 atoms): 1 s on 4 vCPUs (Intel Xeon).", "Together these used 7.3 vCPU-hours."]}}